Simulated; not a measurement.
{"formula": "AmVSiO5", "space_group": "P-1", "property": "band gap", "method": {"name": "HSE06, without phonons or spin–orbit coupling", "program": "our DFT code", "known_error": "We have no test on such magnets, and in our tests on four magnetic dioxides of actinides HSE06 missed the measured gap by 0.3 eV on average."}, "notes": ["Whether the gap is direct is judged in the zone of the magnetic cell, which is twice as large as the crystal's primitive cell and folds its bands.", "With americium this gap may depend on the code: in our one test, of its diiodide, VASP's was 0.4 eV narrower than our DFT code's.", "HSE06 can hold up moments and open a false gap in a compound that is really a metal, as many with one d electron or a mixed valence are.", "Spin–orbit coupling, which is left out, splits a partly filled f shell, and may change this gap markedly.", "The remaining notes are on the crystal's structure and ground state.", "Nearly all the compounds of Am from which the hull is built are copies of like elements' compounds, so a missing competing phase is likelier than usual.", "A partly filled 5f shell has several states in r²SCAN, and a calculation can end in one that is up to 0.1 eV per atom above the lowest, with another gap and another ranking of the magnetic orders. In our tests against measurement, r²SCAN bound trivalent americium too weakly, by about 0.8 eV for each Am atom, and tetravalent by 0.4. So it can make americium divalent where it really isn't.", "The ground state's moments on americium are the spins alone, without the orbital moments that spin–orbit coupling brings. In trivalent americium, the usual kind, the orbital moment cancels the spin, so americium may really have no moment.", "r²SCAN puts the filled 5f levels of americium too high and the empty ones too low, so the real gap may be much wider than r²SCAN's, as it was by 1.5 to 2 eV in our tests of three dioxides.", "r²SCAN+U can choose the wrong magnetic order, or give one to a crystal that really has none."], "structure": {"cell": {"a": 5.521, "b": 5.597, "c": 6.996, "alpha": 105.05, "beta": 101.88, "gamma": 106.81}, "sites": [["Am", "2i", 0.3408, 0.6877, 0.2349], ["V", "1a", 0, 0, 0], ["V", "1b", 0, 0, 0.5], ["Si", "2i", 0.3143, 0.673, 0.7429], ["O", "2i", 0.0649, 0.9123, 0.2406], ["O", "2i", 0.0925, 0.6687, 0.8655], ["O", "2i", 0.2684, 0.3757, 0.5934], ["O", "2i", 0.3112, 0.8668, 0.6033], ["O", "2i", 0.3987, 0.2393, 0.081]], "relaxed_in": "r²SCAN+U (U = 1 eV on V)", "starting_structure": "a guess, made by putting other elements into another crystal's structure, with its cell estimated from like compounds, by learned potentials and a fit to DFT's volumes"}, "values": {"band_gap_eV": 2.06, "gap_type": "indirect, but nearly direct", "least_direct_gap_eV": 2.08, "band_gap_with_spin_orbit_eV": null, "sizes_of_the_largest_moments_within_atomic_spheres_μB": {"Am": 5.36, "V": 1.47}}, "ground_state": {"method": "r²SCAN+U", "program": "our DFT code", "energy_above_hull_meV_per_atom": 0, "band_gap_eV": 0.56, "band_gap_with_spin_orbit_eV": 0.5, "magnetic_order": "antiferromagnetic"}, "notes_on_the_results": {"notes": ["HSE06 with spin–orbit coupling isn't set up here for magnets. The change that the coupling makes in r²SCAN+U would leave a gap of 2.00 eV, but what it does to this partly filled shell there needn't hold in HSE06.", "The remaining notes are on the crystal's structure and ground state.", "The crystal's relaxation began in space group C2/c with 16 atoms in the primitive cell, and didn't keep that symmetry."]}, "run_times": {"this_property": ["Our DFT code, HSE06 single point with band energies, 2 runs (32 atoms, 24 k-points, bands at 4 k-points, spin-polarised): 29 to 42 min each on 16 vCPUs (Intel Xeon).", "Our DFT code, PBEsol+U single point, 2 runs (32 atoms, 8 k-points, spin-polarised): 34 to 48 s each on 4 vCPUs (Intel Xeon).", "Our DFT code, PBEsol+U search for the lowest filling of the orbitals (32 atoms, 8 k-points, spin-polarised, light settings): 15 min on 4 vCPUs (Intel Xeon).", "Together these used 20 vCPU-hours."]}}